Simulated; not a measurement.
{"formula": "LaPt2B", "space_group": "P6_222", "property": "pair of antisites", "of": {"defect": "B and Pt on each other's sites", "charge": 0}, "method": {"name": "r²SCAN supercell, relaxed in a fixed cell", "program": "dft", "known_error": "It wasn't checked against measurement; in our tests larger cells changed it by up to 0.52 eV, and may change it by more where the two atoms aren't neighbours or leave their sites."}, "notes": ["Two nearby atoms of unlike elements, from among B, La and Pt, were exchanged in a supercell of 48 atoms that repeats every 9.7 Å, and all atoms were relaxed in the fixed cell.", "The values leave out spin–orbit coupling."], "structure": {"cell": {"a": 5.553, "c": 7.978}, "sites": [["La", "3c", 0.5, 0, 0], ["Pt", "6i", 0.1544, 0.3088, 0], ["B", "3d", 0.5, 0, 0.5]], "relaxed_in": "r²SCAN", "starting_structure": "a measured one from the Crystallography Open Database"}, "values": {"energy_to_exchange_two_nearby_atoms_eV": 2.26}, "ground_state": {"method": "r²SCAN", "program": "dft", "energy_above_hull_meV_per_atom": 0, "magnetic_order": "none"}, "notes_on_the_results": {"notes": ["The cheapest pair that stays exchanged is B–Pt (2.13 Å), whose exchange takes 2.26 eV.", "The mean distance to the atoms that were nearest to each site goes from 2.13 to 2.49 Å with Pt on B's site (1 B and 3 Pt, which end at 1.93 to 2.80 Å) and from 2.13 to 1.78 Å with B on Pt's site (1 Pt and 1 B, which end at 1.62 to 1.93 Å). Those atoms are each site's nearest before the swap, and needn't be so afterwards. The distances that shorten by 0.4 Å or more, to under 3.6 Å, are 1 B–B from 2.13 to 1.62 Å, 1 La–Pt from 3.99 to 3.36 Å, 1 B–La from 3.32 to 2.88 Å, 1 B–Pt from 3.33 to 2.32 Å and 1 B–Pt from 3.99 to 3.22 Å. In all, 1 B and 1 Pt move by 0.7 to 1.0 Å.", "A learned potential (PET-OMat) finds that B–Pt (2.13 Å) goes back, so DFT started that pair from the undistorted crystal. Also relaxed: B–Pt (4.34 Å), 0.75 eV higher; B–Pt (4.47 Å), 1.19 eV higher; La–Pt (3.15 Å), 1.69 eV higher; La–Pt (3.14 Å) from a pushed guess, 2.85 eV higher. Part of that comparison is only on the relaxation's coarser k-points. B–La (3.08 Å) doesn't count, since on relaxing one of the two atoms goes back to its own site. Further pairs were relaxed only with that potential, which puts La–Pt (3.32 Å) and B–La (3.99 Å) higher, though it can misrank them."]}, "run_times": {"this_property": ["The learned potential PET-OMat, relaxations of a supercell with an antisite pair, 2 runs (48 atoms): 43 s (5 defect positions) and 57 s (3 defect positions) on 16 vCPUs (AMD EPYC).", "r²SCAN relaxation in a fixed cell, 9 runs (48 atoms, 3×3×3 k-mesh): from 71 s (5 steps) to 3.5 min (20 steps) on 16 vCPUs (AMD EPYC), summing to 19 min.", "r²SCAN single point, 16 runs (48 atoms): from 66 s (3×3×3 k-mesh, spin-polarised) to 3.9 min (189 k-points) on 16 vCPUs (AMD EPYC), summing to 30 min.", "r²SCAN single point, 2 runs (12 atoms): 17 s (108 k-points) and 69 s (756 k-points) on 4 vCPUs (AMD EPYC).", "Together these used 14 vCPU-hours.", "Its runs, timed or not, include those on the perfect crystal."]}}